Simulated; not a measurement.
{"formula": "Ba4TiN4", "space_group": "P-1", "property": "point defect", "of": {"defect": "Al on Ti's site"}, "method": {"name": "HSE06 supercell at one k-point, with the atoms held where r²SCAN left them after a search in PBEsol, and corrected for its size", "program": "VASP 6.6.1, with our DFT code for the band gap and the permittivities, and pydefect 0.10.1 for the correction"}, "notes": ["Charges from +3 to −1 were calculated, in a supercell of 54 atoms whose images lie 10.7 Å apart. There, at one mean-value k-point, away from Γ, VASP relaxed 18 defect structures with PBEsol, and then, with r²SCAN, the best at each charge that the defect held. A relaxation stops, often at its first step in the second functional, once it is predicted to gain under 4 meV more in the first or 8 meV in the second, and that gain is counted. One that runs out of steps may have up to 50 meV left. The size correction (after Kumagai and Oba) uses a static permittivity of 21 to 31 by axis.", "Only the nearest neighbours are listed, so longer bonds may be left out.", "The remaining notes are on the crystal's structure and ground state.", "The gap in r²SCAN is typically 20 to 30% too narrow, by our tests."], "caution": "Some of these results are doubtful; see the notes after them.", "structure": {"cell": {"a": 6.716, "b": 6.79, "c": 9.646, "alpha": 72.2, "beta": 79.42, "gamma": 66}, "sites": [["Ba", "2i", 0.2114, 0.005, 0.0617], ["Ba", "2i", 0.2471, 0.7304, 0.4604], ["Ba", "2i", 0.2697, 0.0766, 0.6542], ["Ba", "2i", 0.2914, 0.5245, 0.8797], ["Ti", "2i", 0.2312, 0.3381, 0.2562], ["N", "2i", 0.035, 0.1746, 0.3177], ["N", "2i", 0.0755, 0.6388, 0.1373], ["N", "2i", 0.4004, 0.3141, 0.4113], ["N", "2i", 0.4591, 0.1807, 0.1267]], "relaxed_in": "r²SCAN", "starting_structure": "a calculated one from the Materials Project"}, "values": {"host_band_gap_eV": 1.67, "stable_charges": null, "transition_levels": [{"charges": "+2/-1", "above_valence_band_eV": null, "below_conduction_band_eV": null}]}, "ground_state": {"method": "r²SCAN", "program": "our DFT code", "energy_above_hull_meV_per_atom": 44, "magnetic_order": "none"}, "notes_on_the_results": {"notes": ["VASP then ran HSE06 on five of the defect's structures and on the perfect cell, with the atoms held. Those are the states that were stable in r²SCAN or might become so, and the hybrid hasn't tested any other charge. The valence-band top is the perfect cell's highest level, moved by r²SCAN's step from its k-point to the true top, and the gap of 1.7 eV is HSE06's by our DFT code.", "The study in r²SCAN has these doubts. The closed shell at a charge of +1 came out unstable beside a stable open one, from whose structure it wasn't started. So a lower form or spin of it may have been missed, and its energy and levels aren't settled. That charge may be the lowest in mid-gap, so the energy there isn't settled. The hybrid ran only on its structures, so a level beside a charge of +1 isn't settled here either.", "As the Fermi level rises through the gap, the defect's charge seems to go from +2 to −1. (+2/−1) isn't settled, and came out 0.51 eV above the valence-band top and 1.16 eV below the conduction-band bottom. It takes more than one electron at once (negative U), and there the charge +1 lies 0.07 eV higher and 0 lies 0.21 eV higher.", "Counting from the valence-band top, the study from r²SCAN's energies, in the same gap, has (+2/−1) at 0.45 eV. Not all of that study's levels are settled.", "At a charge of −1, it has 4 N at 1.95 to 2.02 Å, where Ti had 4 N at 1.96 Å. At a charge of +2, with one unpaired electron and 84% of the atoms' spin on two N, it has 4 N at 1.83 to 2.02 Å, where Ti had 4 N at 1.96 Å, and lies 0.4 Å off the site, and one N atom has moved 1.8 Å off its site, and two N have formed a bond of 1.39 Å.", "At a charge of +2, HSE06 leaves a force of 0.7 eV/Å, net of any in the perfect cell, on an atom, so that state might gain up to some tenths of an eV by relaxing."], "on_the_method": {"known_error": "Only two deep acceptors' levels were checked, which were 0.06 and 0.13 eV deeper than measured."}}, "run_times": {"this_property": ["Our DFT code, r²SCAN single point (18 atoms, 24 k-points): 18 s on 4 vCPUs (Intel Xeon).", "Our DFT code, HSE06 single point with band energies (18 atoms, 48 k-points, bands at 1 k-point): 2.6 min on 32 vCPUs (Intel Xeon).", "Our DFT code, r²SCAN single point with band energies (18 atoms, 60 k-points, bands at 4 k-points): 10 s on 16 vCPUs (Intel Xeon).", "Our DFT code, r²SCAN DFPT Γ-point phonons, permittivity and Born charges with their ground state (18 atoms, 75 k-points, further k-points of its own for the field's response): 91 s on 16 vCPUs (AMD EPYC).", "pydefect, finite-size charge corrections, 26 runs: 2 to 5 s each on 4 vCPUs, summing to 82 s.", "Its runs, timed or not, include those on the perfect crystal, and the semilocal search for the defect's structures."]}}